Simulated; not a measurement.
{"material": "amorphous Y₃Al₅O₁₂", "nominal_atomic_percent": {"Al": 25.0, "O": 60.0, "Y": 15.0}, "how_its_cells_were_made": "The learned potential PET-MAD-S 1.6 cooled 6 melts of about 100 atoms (starting temperature 3500 to 4000 K) at 77 to 89 K/ps, with its pressure corrected to DFT's, to 45% of their starting temperature, and then to 300 K in a few ps. VASP, in r²SCAN+rVV10 without spin, then relaxed each glass's atoms and volume at 0 K. Springs kept the hot anions from pairing. So fast a quench leaves more disorder than a real glass has, and the composition may really crystallise or unmix.", "cells": 6, "density": {"method": "The volume that VASP's r²SCAN+rVV10 gave after the learned potential's quench.", "known_error": "It was 4% from the measured density (root mean square) in 45 oxide glasses and dense films.", "g_per_cm3": 3.98}, "thermal_conductivity": {"method": "Calculated by the harmonic theory of Allen and Feldman, in r²SCAN+rVV10 without spin, by our plane-wave PAW DFT code. That relaxed each cell's atoms again at its volume, to 0.003 eV/Å, and found its force constants by perturbation theory, at 500 eV and Γ. They were interpolated to 4×4×4 wavevectors, with the long-ranged forces of the Born charges. A mode's diffusivity sums its couplings to the others by the heat flux, and we gave that sum's delta function a Gaussian's standard deviation of 1.3 meV, which is four spacings of the lower half of the modes. The modes have Bose–Einstein statistics, and the structure is frozen at every temperature. Anharmonicity, the long free paths of sound waves, any electrons' heat and a film's interfaces are left out.", "known_error": "It usually reads low, and it failed its check on films. For about 55 bulk oxide glasses at room temperature, it gave a median 0.8 of the measured value, and 0.65 to 1.1 for eight in ten. About a quarter of those were measured as diffusivities, which we multiplied by our own heat capacities. For 19 oxide and nitride films the median was 0.8 too, but that range was 0.5 to 1.6, and it predicted the changes between one laboratory's films no better than assuming none. In–Zn and In–Ga–Zn oxides read 0.45 to 0.75, and no oxide of Hf or Zr could be checked. Other temperatures are nearly unchecked, and the cold values can be much lower still, as Si₃N₄'s was at 100 K.", "numerical_tests": "In tests on three to fourteen oxide cells each, other k-points, a higher cutoff or HSE06 moved the value at 300 K by under 2%. Twice the atoms moved Al₂O₃'s by 2%, and SiO₂'s by −1 ± 8%. VASP's force constants, with our own sum, agreed within 3% in two cells.", "cautions": ["Some of these results are doubtful; see the notes after them."], "at_300_k_w_per_m_k": 1.01, "its_standard_error_over_the_cells": 0.02, "by_cell_at_300_k_w_per_m_k": {"1": 0.922, "2": 0.974, "3": 1.02, "4": 1.08, "5": 1.07, "6": 0.992}, "thermal_diffusivity_at_300_k_mm2_per_s": 0.43, "by_temperature_w_per_m_k": {"100 K": 0.459, "150 K": 0.666, "200 K": 0.818, "250 K": 0.929, "300 K": 1.01, "400 K": 1.11, "500 K": 1.17, "600 K": 1.2}, "notes_on_the_results": {"cautions": ["In cell 1, some interpolated modes away from Γ are imaginary, and are left out."]}}, "minimum_thermal_conductivity": {"method": "Cahill and Pohl's formula, for comparison, with the speeds of sound from Voigt's averages of VASP's r²SCAN+rVV10 elastic constants. For those a learned potential proposed how the ions follow a strain.", "known_error": "For about 75 oxides and nitrides, the value at 300 K was a median 1.0 times the measured one, and 0.7 to 1.6 for eight in ten. Such cells' Young's moduli average about a fifth under the measured ones, so the speeds are probably a tenth low.", "longitudinal_and_transverse_speeds_km_per_s": [6.58, 3.42], "at_300_k_w_per_m_k": 1.2, "at_high_temperature_w_per_m_k": 1.4}, "thermodynamics": {"method": "Our harmonic sums over the same r²SCAN+rVV10 modes of our DFT code, at constant volume.", "known_error": "They weren't checked against measurements. They leave out anharmonicity, expansion, the glass transition and the configurational entropy.", "heat_capacity_j_per_g_k": {"100 K": 0.209, "150 K": 0.337, "200 K": 0.443, "250 K": 0.526, "300 K": 0.589, "400 K": 0.674, "500 K": 0.724, "600 K": 0.756}, "vibrational_entropy_at_300_k_j_per_k_and_mole_of_atoms": 16.5, "zero_point_energy_mev_per_atom": 79.3}, "vibrations": {"method": "Our sums over the same harmonic r²SCAN+rVV10 modes and Allen–Feldman diffusivities of our DFT code, with the cells pooled. A participation ratio is 1 where all atoms share a mode's energy equally.", "known_error": "They weren't checked against measurements. In four cells of various glasses, VASP's wavenumbers agreed within about 5 cm⁻¹ (root mean square). So small a cell describes the lowest band poorly, and overstates a localised mode's participation ratio.", "columns": ["per cent of the modes", "their mean diffusivity in mm²/s", "per cent of the conductivity at 300 K", "their mean participation ratio at Γ", "per cent of the infrared intensity at Γ, by the Born charges of every cell"], "by_wavenumber_per_cm": {"0 to 100": [5.0, 0.83, 13.7, 0.2, 1.0], "100 to 200": [15.3, 0.548, 26.5, 0.32, 4.5], "200 to 300": [15.9, 0.442, 20.7, 0.45, 9.6], "300 to 400": [14.8, 0.379, 14.8, 0.45, 13.5], "400 to 500": [13.1, 0.362, 10.9, 0.41, 15.5], "500 to 600": [10.2, 0.298, 5.9, 0.33, 14.6], "600 to 700": [8.7, 0.261, 3.6, 0.28, 13.7], "700 to 800": [8.4, 0.209, 2.2, 0.2, 14.3], "800 to 900": [6.5, 0.229, 1.5, 0.15, 10.4], "900 to 1000": [2.0, 0.164, 0.3, 0.06, 2.8], "1000 to 1100": [0.1, 0.011, 0.0, 0.02, 0.1]}}, "dielectric_response": {"method": "Perturbation theory in r²SCAN+rVV10 by our DFT code, on a shifted 2×2×2 mesh, with the ions' part from the harmonic modes at Γ. One soft mode can dominate that part in a cell, so these are medians over every cell.", "known_error": "These weren't themselves checked against measurements. In 356 oxide cells both constants were a median 2% above those of a method in VASP, whose static constant erred by about 25% against measured oxides. That one was 1.6 to 1.8 times too high for five of nine films with much La or Zr, and only 0.4 to 0.6 of the four highest measured constants, those of Nb₂O₅, SrTa₂O₆, LaLuO₃ and a bismuth borate.", "electronic_dielectric_constant": 3.19, "static_dielectric_constant": 11.1, "mean_born_charges_e": {"Al": 2.71, "O": -2.02, "Y": 3.61}}, "run_times": ["r²SCAN+rVV10 relaxation, perturbation theory with a field and Allen–Feldman sums in our DFT code, 6 runs (100 atoms): 394 to 501 s each on 16 vCPUs (AMD EPYC)."]}